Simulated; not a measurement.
{"formula": "InN", "space_group": "P6_3mc", "property": "relaxed structure and formation energy", "method": {"name": "r²SCAN", "program": "dft", "known_error": "On compounds other than oxides and halides in our tests, it missed measured formation enthalpies by 0.06 eV per atom and volumes by 1.6% on average. Its competing phases and elements may have used one too. Put on one zero, their energies agreed within 0.13 meV per atom in nine of ten, but about one magnetic run in fifty ended in another state."}, "notes": ["A learned potential took the relaxation's first steps, and DFT finished it. No distortion of lower symmetry was looked for, except any that an order of spins or orbitals brings, so the crystal may be unstable against one.", "The hull is built from a list of measured and predicted phases of these elements, in the same method. Most of those were relaxed by a learned potential and then loosely by DFT, which in a few left the potential's cell as it was.", "The formation energy is relative to tetragonal In and N₂ molecules."], "caution": "Some of these results are doubtful; see the notes after them.", "structure": {"cell": {"a": 3.548, "c": 5.722}, "sites": [["In", "2b", "1/3", "2/3", 0], ["N", "2b", "1/3", "2/3", 0.3794]], "relaxed_in": "r²SCAN", "before_relaxation": {"source": "a measured one from the Crystallography Open Database", "space_group": "P6_3mc", "cell": {"a": 3.533, "c": 5.693}, "sites": [["In", "2b", "1/3", "2/3", 0], ["N", "2b", "1/3", "2/3", 0.375]]}}, "values": {"formation_energy_eV_per_atom": -0.1, "energy_above_hull_meV_per_atom": 0, "cohesive_energy_eV_per_atom": 3.69, "band_gap_eV": 0.07, "gap_is_direct": true, "least_direct_gap_eV": 0.07, "density_g_per_cm3": 6.86, "volume_Å3_per_atom": 15.59, "magnetic_order": "none", "dimensions_of_bonding": 3, "is_polar": true, "nearest_neighbours_Å": {"In–N": 2.16}, "neighbours": {"In": "4 N (3 at 2.16 and 1 at 2.17 Å) [InN₄ tetrahedron]", "N": "4 In (3 at 2.16 and 1 at 2.17 Å)"}, "shortest_distances_of_other_pairs_Å": {"In–In": 3.52}, "lowest_mixture_of_other_formulas": [{"formula": "N2", "space_group": "Pa-3", "share_of_atoms": 0.5, "formation_energy_eV_per_atom": -0.016, "structure_is_from": "the Materials Project"}, {"formula": "In", "space_group": "Cmce", "share_of_atoms": 0.5, "formation_energy_eV_per_atom": -0.019, "lies_below_the_elements_reference": true, "structure_is_by_analogy": true}], "energy_above_that_mixture_meV_per_atom": -82}, "measured": ["Measured at an unlisted temperature: a = 3.533 Å and c = 5.693 Å (Juza and Hahn, Zeitschrift für anorganische und allgemeine Chemie, 1938; COD 1010169). Cells that old were often given in kX units, and so may be 0.2% too short. The relaxed volume is 1.4% larger. In the measured cell, the relaxed fractional coordinates put every atom within 0.02 Å of its measured place.", "The measured band gap is about 0.7 eV, at an unstated temperature, by scanning tunnelling spectroscopy, on a film, taken here to be of the form with space group P6_3mc (Eisele et al., Physical Review B, 2016).", "The measured slope of the gap with pressure is 30 meV/GPa, by optical absorption (quoted by Kadir et al., arXiv:0705.2812, 2007).", "The measured slope of the gap with temperature is −0.243 meV/K, at 295 K, by optical absorption, on a film (Wu et al., Journal of Applied Physics, 2003).", "The measured positron lifetime in the perfect crystal is about 180 ps (quoted by Rauch et al., arXiv:1104.2498, 2011).", "The measured bulk modulus is 125.5 GPa, by x-ray diffraction under pressure (Ueno et al., Physical Review B, 1994).", "The measured heat capacity is 19.32 J/(K·mol of atoms), at 297 K, by differential scanning calorimetry (Krukowski et al., Journal of Physics and Chemistry of Solids, 1998).", "The measured electronic permittivity is 6.7, a mean over directions, by infrared spectroscopic ellipsometry, on a film (quoted by Wu et al., Physical Review B, 2002).", "The measured electron mobility is 3280 cm²/(V s), in the basal plane, on a film (Wang et al., Applied Physics Express, 2012).", "The measured elastic constants are C₁₁ = 225 GPa, C₁₂ = 109 ± 8 GPa, C₁₃ = 108 ± 8 GPa, C₃₃ = 265 GPa, C₄₄ = 55 ± 3 GPa and C₆₆ = 58 GPa, at room temperature, by inelastic x-ray scattering, on a film (Serrano et al., Physical Review Letters, 2011).", "A measured gap includes the effects of vibrations and of spin–orbit coupling, which usually narrow it, and an optical one is lower again by the exciton's binding. Where the gap is indirect, a value that isn't said to be direct or indirect may be the lowest direct gap.", "Measured: band gap 0.69 eV (wurtzite, 298 K).", "Measured: band gap 0.7 eV (300 K, direct).", "Measured: band gap 0.7 eV (approximate).", "Measured: band gap 0.71 eV (10 K).", "Measured: cohesive energy 3.86 eV per atom (heats of formation).", "Measured: density 6.81 g/cm³ (298 K).", "Measured: density 6.88 g/cm³ (wurtzite, 300 K).", "Measured: formation enthalpy -17.6 kJ/mol (wurtzite, 298 K).", "Measured: formation enthalpy -4.2 kcal/mol (298 K).", "Measured: volume 15.39 Å³/atom (diffraction)."], "notes_on_the_results": {"notes": ["With a gap as narrow as this crystal's, r²SCAN can put the wrong valley lowest, as it does in Ge.", "Through its 4 N, In shares corners with 12 In (In–N–In 109 to 110°).", "Another structure of this formula, one from the Materials Project in space group F-43m, lies 13 meV per atom above the crystal.", "The relaxed crystal is itself among the listed phases, one from the Materials Project, and the Materials Project or the COD lists a sample in its space group.", "No moments survive from a start with parallel spins.", "The band gap is direct, at Γ.", "In r²SCAN, a gap as narrow as this crystal's is often half the real one, or less."]}, "run_times": {"relaxation_and_ground_state": ["r²SCAN single point, 3 runs (4 atoms): from 3 s (600 k-points, light settings) to 5 s (196 k-points, spin-polarised) on 4 vCPUs (AMD EPYC), summing to 12 s.", "r²SCAN relaxation (4 atoms, 847 k-points, 5 steps): 7 s on 4 vCPUs (AMD EPYC).", "r²SCAN relaxation (4 atoms, 4,332 k-points, 3 steps): 8 s on 16 vCPUs (AMD EPYC).", "r²SCAN single point with band energies, 2 runs (4 atoms, 847 k-points): 3 s (bands at 3 k-points) and 6 s (bands at 300 k-points) on 4 vCPUs (AMD EPYC).", "Together these used 4.0 vCPU-minutes."]}}